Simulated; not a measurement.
{"formula": "FrZnI3", "space_group": "Cmc2_1", "property": "electric field gradients and quadrupole couplings", "method": {"name": "r²SCAN+rVV10", "program": "dft", "known_error": "In our tests on 74 crystals, 83 quadrupole couplings of various elements lay typically 10% from the measured ones, and within 25% four times in five, though small ones can be far off."}, "notes": ["The gradients are for atoms at rest. Vzz is the tensor's principal value of largest size. A coupling is the size of eQVzz/h, for the isotope's tabulated quadrupole moment Q (Stone, IAEA, INDC(NDS)-0833, 2021). A site's number counts its element's sites in the structure's order.", "Spin–orbit coupling is left out, which can move the gradients at and beside I. In our tests it moved some heavy elements' by next to nothing, and Bi's in Bi₂Se₃ by over half.", "We haven't compared a gradient at Fr with measurement, so the known error doesn't cover it.", "The remaining notes are on the crystal's structure and ground state.", "Nearly all the compounds of Fr from which the hull is built are copies of like elements' compounds, so a missing competing phase is likelier than usual.", "The gap of a halide in r²SCAN+rVV10 is typically 25 to 35% too narrow, by our tests.", "With spin–orbit coupling a gap in r²SCAN+rVV10 is usually too narrow, so it needn't be nearer the real one than the gap without."], "structure": {"cell": {"a": 8.424, "b": 14.487, "c": 6.944}, "sites": [["Fr", "4a", 0, 0.1232, 0], ["Zn", "4a", 0, 0.4274, 0.1209], ["I", "4a", 0, 0.4, 0.5019], ["I", "8b", 0.2361, 0.1435, 0.5042]], "relaxed_in": "r²SCAN+rVV10", "starting_structure": "a guess, made by putting other elements into another crystal's structure, with its cell estimated from like compounds, by learned potentials and a fit to DFT's volumes"}, "values": {"sites": {"Fr": {"Vzz_1e21_V_per_m2": 6.64, "asymmetry": 0.43}, "Zn": {"Vzz_1e21_V_per_m2": -2.81, "asymmetry": 0.34, "isotope": "67Zn", "quadrupole_coupling_size_MHz": 8.28, "highest_NQR_line_MHz": 2.43}, "I1": {"Vzz_1e21_V_per_m2": -33.6, "asymmetry": 0.56, "Vzz_axis": "along a", "isotope": "127I", "quadrupole_coupling_size_MHz": 558, "highest_NQR_line_MHz": 159}, "I2": {"Vzz_1e21_V_per_m2": 34.7, "asymmetry": 0.17, "Vzz_axis": "towards a neighbouring Zn", "isotope": "127I", "quadrupole_coupling_size_MHz": 577, "highest_NQR_line_MHz": 172}}}, "ground_state": {"method": "r²SCAN+rVV10", "program": "dft", "energy_above_hull_meV_per_atom": 0, "magnetic_order": "none"}, "notes_on_the_results": {"notes": ["By Löwdin's projections, I1's p orbital along the axis of Vzz holds 1.95 electrons, and the two across it 1.79 each on average; I2's p orbital along the axis of Vzz holds 1.74 electrons, and the two across it 1.94 each on average. These counts move charge from anions to cations, so they compare only between sites with like neighbours, and to about 0.03 electron. In our tests an imbalance of under 0.2 electron followed the gradient poorly."]}, "run_times": {"this_property": ["r²SCAN+rVV10 single point with electric field gradients (10 atoms, 90 k-points): 38 s on 4 vCPUs (AMD EPYC).", "r²SCAN+rVV10 single point (10 atoms, 90 k-points): 1.8 min on 4 vCPUs (Intel Xeon).", "Together these used 9.9 vCPU-minutes."]}}